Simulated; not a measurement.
{"formula": "BaInF5", "space_group": "P2_1/c", "property": "Bader charges", "method": {"name": "r²SCAN, with Bader's analysis of the density", "program": "our DFT code", "known_error": "In our tests on over 100 crystals, our DFT code's and VASP's mean charges of an element differed by 0.01 e in the median, and by about 0.3 e at most, in perchlorates, where our DFT code's match a calculation with all the electrons."}, "notes": ["A Bader charge is not an oxidation state: in a salt it's usually smaller, and in an alloy it also counts how the atoms share the space.", "Our own script averages the atoms' charges, and gives any maximum of the density on a bond between two like atoms of a non-metal or metalloid to those atoms.", "The remaining notes are on the crystal's structure and ground state.", "The gap of a halide in r²SCAN is typically 25 to 35% too narrow, by our tests."], "caution": "The crystal's structure or ground state is in some doubt; see the notes after the results.", "structure": {"cell": {"a": 7.588, "b": 7.707, "c": 15.619, "beta": 95.66}, "sites": [["Ba", "4e", 0.003, 0.1484, 0.363], ["Ba", "4e", 0.303, 0.6547, 0.4131], ["In", "4e", 0.1923, 0.1806, 0.1247], ["In", "4e", 0.4947, 0.1196, 0.3378], ["F", "4e", 0.0073, 0.5165, 0.604], ["F", "4e", 0.0243, 0.2006, 0.705], ["F", "4e", 0.0392, 0.1705, 0.5357], ["F", "4e", 0.3107, 0.6588, 0.2428], ["F", "4e", 0.3102, 0.5022, 0.907], ["F", "4e", 0.3109, 0.6999, 0.0693], ["F", "4e", 0.3165, 0.0455, 0.2301], ["F", "4e", 0.3314, 0.1707, 0.8487], ["F", "4e", 0.3555, 0.0804, 0.0401], ["F", "4e", 0.3984, 0.1386, 0.6499]], "relaxed_in": "r²SCAN", "starting_structure": "a calculated one from the Materials Project"}, "values": {"mean_charges_e": {"Ba": 1.76, "In": 2.19, "F": -0.79}, "mean_basin_volumes_Å3": {"Ba": 23.8, "In": 11.4, "F": 15.6}}, "ground_state": {"method": "r²SCAN", "program": "our DFT code", "energy_above_hull_meV_per_atom": 21, "magnetic_order": "none"}, "notes_on_the_results": {"notes": ["The remaining notes are on the crystal's structure and ground state.", "Learned potentials relaxed some other structures of this formula and put them higher, and DFT didn't calculate them, so one may still be lower."]}, "run_times": {"this_property": ["Our DFT code, r²SCAN single point with Bader charges (56 atoms, 50 k-points): 38 s on 16 vCPUs (AMD EPYC)."]}}